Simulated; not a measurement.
{"formula": "S", "space_group": "R-3", "property": "sound speeds, the Debye temperature, and rough estimates of the thermal conductivity", "method": {"name": "Christoffel's equation for sound, starting from the crystal as relaxed in revTPSS", "program": "VASP 6.6.1", "in_general": "The elastic constants, from strained cells in the ground state's own method, give the speeds and the Debye temperature. Cahill's model gives the conductivity of a glass, and Slack's formula a rough one for the crystal, with no scattering calculated and the anharmonicity guessed from Poisson's ratio. In our test on 51 measured crystals, with r²SCAN's elastic constants, Slack's was typically off by a factor of 2.6, either way. The ground state's own program gives the stresses. Our own scripts fit the elastic constants to them, and apply the published formulas."}, "caution": "Some of these results are doubtful; see the notes after them.", "structure": {"cell": {"a": 11.07, "c": 6.201}, "sites": [["S", "18f", 0.0429, 0.1861, 0.0725]], "relaxed_in": "revTPSS", "starting_structure": "a measured one from the Crystallography Open Database"}, "values": {"longitudinal_sound_speed_of_a_polycrystal_in_km/s": null, "shear_sound_speed_of_a_polycrystal_in_km/s": null, "Debye_mean_of_the_sound_speeds_in_km/s": null, "highest_sound_speed_in_any_direction_in_km/s": null, "lowest_sound_speed_in_any_direction_in_km/s": null, "acoustic_impedance_of_a_polycrystal_in_MRayl": null, "Debye_temperature_from_the_elastic_constants_in_K": null, "least_lattice_thermal_conductivity_at_300_K_by_Cahill's_model_in_W/(m_K)": null, "lattice_thermal_conductivity_at_300_K_by_Slack's_formula_in_W/(m_K)": null}, "notes_on_the_results": {"notes": ["Sound, from the elastic constants by VASP's revTPSS: there are no speeds to give.", "Elastic constants in GPa (atoms relaxed under strains of about 1%, x along a and y in the plane of a and b): C₁₁ = 2.2, C₁₂ = −0.3, C₁₃ = 0.0, C₃₃ = 0.5, C₄₄ = 0.2, C₁₄ = −0.1, C₁₅ = −0.2.", "Hill's mean would give a bulk modulus of 0.4 GPa and a shear modulus of 0.5 GPa. Those may be far off, and don't count as results, since the strain ε₃ costs too little to tell whether the crystal is mechanically stable."], "on_the_method": {"caveats": ["Its layers, chains or molecules are all but unbound in this functional, so its volume probably depends on where the relaxation stopped."]}}, "run_times": {"this_calculation": ["The learned potential PET-OMat, finite-difference Hessian to precondition DFT's relaxation, 5 runs (6 atoms): 7 to 10 s each on 4 vCPUs, summing to 43 s.", "VASP, revTPSS relaxation in a fixed cell for the elastic constants, 5 runs (6 atoms, 5×5×5 k-mesh): from 51 s (2 steps) to 3.1 min (3 steps) on 16 vCPUs (AMD EPYC), summing to 12 min.", "Together these used 3.3 vCPU-hours."]}}